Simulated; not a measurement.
{"formula": "ZrRu2Si2", "space_group": "I4/mmm", "property": "orbital make-up of the electronic states", "method": {"name": "r²SCAN, with Löwdin's projections of the states", "program": "our DFT code", "known_error": "In our tests on 61 crystals, our DFT code and VASP agreed within 0.05 eV on a centre and 1 point on a share nine times in ten, but another choice of orbitals often changes a share by 10 to 60% of itself, and typically moves a centre by 0.1 eV, or by 0.3 for an early metal's d and 0.7 for a metal's p."}, "notes": ["Our DFT code projects the states on free atoms' orbitals, made orthogonal by Löwdin's method, and our own script averages over energy, so counts and shares are approximate.", "A shell's centre is the mean energy of the middle 80% of its filled states, over all its element's atoms, and its marks are the means around their 10% and 90% points. Its count includes its share of the bonds, so a formally empty shell has one too.", "Energies are from the Fermi level, and states are counted down to −12 eV, or −17 for Zr 4d and Si 3p. A shell may have gaps between its marks, so its centre is a mean and needn't be a level. Weight in a distant band can pull a mark far out, and the centre too.", "Densities of states are of both spins, and are converged to about 5%, except beside narrow peaks and in dips. Those at the Fermi level are averaged over about 0.1 eV, so beside a steep edge they take in its tail.", "The rest of the states lies in shells that aren't named, such as most elements' outer s, or in no orbital, as between the atoms. Most metals' empty p shells aren't projected on, so their neighbours' counts and shares take in part of that weight."], "values": {"filled_shells": {"Zr 4d": {"electrons_per_atom": 2.8, "centre_eV": -2.55, "lower_mark_eV": -6.2, "upper_mark_eV": -0.5}, "Ru 4d": {"electrons_per_atom": 7.5, "centre_eV": -2.78, "lower_mark_eV": -5.5, "upper_mark_eV": -0.9}, "Si 3p": {"electrons_per_atom": 2.8, "centre_eV": -3.98, "lower_mark_eV": -6.7, "upper_mark_eV": -1.4}}, "states_at_the_fermi_level_per_eV_per_atom": 0.32, "mean_states_per_eV_per_atom_in_ranges_from_the_fermi_level": {"−1.5 to 0 eV": 0.7, "−0.3 to 0 eV": 0.37, "0 to 0.3 eV": 0.36, "0 to 1.5 eV": 0.4}, "shares_at_the_fermi_level_percent": {"Ru 4d": 46, "Zr 4d": 29, "Si 3p": 13, "the rest": 12}, "states_at_the_fermi_level_per_eV_per_atom_of_its_element": {"Zr 4d": 0.47, "Ru 4d": 0.37, "Si 3p": 0.1}}, "structure": {"cell": {"a": 4.078, "c": 9.329}, "sites": [["Zr", "2a", 0, 0, 0], ["Ru", "4d", 0, 0.5, 0.25], ["Si", "4e", 0, 0, 0.3732]], "relaxed_in": "r²SCAN", "starting_structure": "a calculated one from the Open Quantum Materials Database"}, "ground_state": {"method": "r²SCAN", "program": "our DFT code", "energy_above_hull_meV_per_atom": 26, "magnetic_order": "none"}, "notes_on_the_results": {"notes": ["Within 1.5 eV of the Fermi level the density of states, per eV and atom and averaged over about 0.1 eV, is highest (1.00) at the lower end of that range. Within 1.5 eV of the Fermi level it is lowest (0.32) at +0.05 eV."]}, "run_times": {"this_property": ["Our DFT code, r²SCAN single point with density of states (5 atoms, 10×10×10 k-mesh, 18×18×18 k-mesh for the density of states): 25 s on 4 vCPUs (AMD EPYC)."]}}